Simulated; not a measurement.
{"formula": "Rb2PbRhCl8", "space_group": "P-1", "property": "Bader charges", "method": {"name": "r²SCAN+rVV10, with Bader's analysis of the density", "program": "our DFT code", "known_error": "In our tests on over 100 crystals, our DFT code's and VASP's mean charges of an element differed by 0.01 e in the median, and by about 0.3 e at most, in perchlorates, where our DFT code's match a calculation with all the electrons."}, "notes": ["Sites are numbered by element in the order of the structure's list, and are given only where an element's atoms differ by 0.05 e or more.", "A Bader charge is not an oxidation state: in a salt it's usually smaller, and in an alloy it also counts how the atoms share the space.", "Our own script averages the atoms' charges, and gives any maximum of the density on a bond between two like atoms of a non-metal or metalloid to those atoms.", "The values leave out spin–orbit coupling.", "The remaining notes are on the crystal's structure and ground state.", "Without spin–orbit coupling, the gap in r²SCAN+rVV10 of a compound of Pb, Bi or Po can be far wider than the real one, as it is in PbTe and Bi₂Te₃.", "r²SCAN+rVV10 can choose the wrong magnetic order, or give one to a crystal that really has none."], "structure": {"cell": {"a": 6.363, "b": 7.912, "c": 8.049, "alpha": 77.69, "beta": 72.54, "gamma": 73.39}, "sites": [["Rb", "2i", 0.3742, 0.3189, 0.3681], ["Pb", "1a", 0, 0, 0], ["Rh", "1c", 0, 0.5, 0], ["Cl", "2i", 0.1503, 0.5476, 0.6936], ["Cl", "2i", 0.1795, 0.0175, 0.658], ["Cl", "2i", 0.2495, 0.6447, 0.042], ["Cl", "2i", 0.2677, 0.2249, 0.0154]], "relaxed_in": "r²SCAN+rVV10", "starting_structure": "a calculated one from the Alexandria database"}, "values": {"mean_charges_e": {"Rb": 0.87, "Pb": 1.45, "Rh": 1.06, "Cl": -0.53}, "charges_of_unlike_sites_e": {"Cl1": -0.57, "Cl2": -0.6, "Cl3": -0.48, "Cl4": -0.48}, "mean_basin_volumes_Å3": {"Rb": 27.4, "Pb": 22.1, "Rh": 13.1, "Cl": 31.1}}, "ground_state": {"method": "r²SCAN+rVV10", "program": "our DFT code", "energy_above_hull_meV_per_atom": 92, "magnetic_order": "antiferromagnetic"}, "notes_on_the_results": {"notes": ["The basins leave out 8% of the cell, where the density is under 0.001 electrons per bohr³."]}, "run_times": {"this_property": ["Our DFT code, r²SCAN+rVV10 single point with Bader charges (24 atoms, 144 k-points, spin-polarised): 3.0 min on 16 vCPUs (Intel Xeon)."]}}